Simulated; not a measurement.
{"formula": "BiRhS", "space_group": "P2_13", "property": "point defect", "of": {"defect": "Bi vacancy"}, "method": {"name": "HSE06 supercell at one k-point, with the atoms held where r²SCAN left them after a search in PBEsol, and corrected for its size", "program": "VASP 6.6.1, with our DFT code for the band gap and the permittivities, our DFT code for the step to the valence-band top, and pydefect 0.10.1 for the correction", "known_error": "This sort of defect wasn't checked systematically, but donors' levels deeper than 0.1 eV were 0.3 eV from measured ones on average, and anion vacancies' 0.5 eV. Any check of this hybrid's levels against measurement, here or in the notes, used r²SCAN's step from the supercell's highest filled level to the valence-band top. None was repeated with the hybrid's own step, which is used here. That step is calculated in our DFT code, and is taken to be the same in VASP."}, "notes": ["Each charge's spin was chosen in PBEsol, at a k-point that splits degenerate levels, so a higher one may be the true one.", "The remaining notes are on the crystal's structure and ground state.", "Without spin–orbit coupling, the gap in r²SCAN of a compound of Pb, Bi or Po can be far wider than the real one, as it is in PbTe and Bi₂Te₃.", "With spin–orbit coupling a gap in r²SCAN is usually too narrow, so it needn't be nearer the real one than the gap without."], "caution": "Some of these results are doubtful; see the notes after them.", "values": {"host_band_gap_eV": 0.94, "stable_charges": null, "transition_levels": [{"charges": "+2/+1", "above_valence_band_eV": 0.03, "below_conduction_band_eV": 0.91}, {"charges": "+1/0", "above_valence_band_eV": 0.34, "below_conduction_band_eV": 0.6}, {"charges": "0/-2", "above_valence_band_eV": null, "below_conduction_band_eV": null}]}, "structure": {"cell": {"a": 6.183}, "sites": [["Bi", "4a", 0.3723, 0.3723, 0.3723], ["Rh", "4a", 0.0205, 0.0205, 0.0205], ["S", "4a", 0.6185, 0.6185, 0.6185]], "relaxed_in": "r²SCAN", "starting_structure": "a calculated one from the Materials Project"}, "ground_state": {"method": "r²SCAN", "program": "our DFT code", "energy_above_hull_meV_per_atom": 0, "magnetic_order": "none"}, "notes_on_the_results": {"notes": ["Charges from +3 to −3 were calculated, in a supercell of 48 atoms whose images lie 10.7 Å apart. There, at one mean-value k-point, away from Γ, VASP relaxed 24 defect structures with PBEsol, and then, with r²SCAN, the best at each charge that the defect held. A relaxation stops, often at its first step in the second functional, once it is predicted to gain under 4 meV more in the first or 8 meV in the second, and that gain is counted. One that runs out of steps may have up to 50 meV left. The size correction (after Kumagai and Oba) uses a static permittivity of 32.", "VASP then ran HSE06 on seven of the defect's structures and on the perfect cell, with the atoms held. Those are the states that were stable in r²SCAN or might become so, and the hybrid hasn't tested any other charge. The valence-band top is the perfect cell's highest level, moved by HSE06's own step from its k-point to the true top, and the gap of 0.9 eV is HSE06's by our DFT code. These values leave out spin–orbit coupling, which narrows the ground state's gap by 0.14 eV. The step from the perfect cell's highest filled level to the valence-band top is 0.35 eV, by two HSE06 runs in our DFT code on r²SCAN's structures: the perfect supercell at its one k-point, and the crystal's own cell on a k-mesh. Having only one k-point shifts that level, usually downwards through the exact exchange, and counting the step from it cancels that error.", "At a charge of −1 it was run only without spin, between two states that have spin. So a lower state there may have been missed, and the level that skips it isn't settled.", "A carrier that is widely spread in r²SCAN isn't shown to be localised in the hybrid. In so small a cell its exchange with itself and the size correction then make its level too deep, so that isn't settled.", "As the Fermi level rises through the gap, the defect's charge seems to go from +2 to +1, then 0, then −2. (+2/+1) lies 0.03 eV above the valence-band top and 0.91 eV below the conduction-band bottom. (+1/0) lies 0.34 eV above the valence-band top and 0.60 eV below the conduction-band bottom. (0/−2) isn't settled, and came out 0.52 eV above the valence-band top and 0.42 eV below the conduction-band bottom. It takes more than one electron at once (negative U), and there the charge −1 lies 0.29 eV higher.", "At a charge of +1, its nearest S (at first 2.64 Å away) moves about 0.15 Å inwards, and its 3 nearest Rh (at first 2.68 Å away) move about 0.15 Å outwards. At a charge of 0, with one unpaired electron and 64% of the atoms' spin on one Rh, its nearest S (at first 2.64 Å away) moves about 0.15 Å inwards, and its 3 nearest Rh (at first 2.68 Å away) move about 0.1 Å outwards. At a charge of +2, with one unpaired electron and 76% of the atoms' spin on one S and three Rh, its nearest S (at first 2.64 Å away) moves about 0.05 Å outwards, and its 3 nearest Rh (at first 2.68 Å away) move about 0.15 Å outwards. At a charge of −2, with three unpaired electrons and 68% of the atoms' spin on three Rh, its nearest S (at first 2.64 Å away) moves about 0.15 Å inwards, and its 3 nearest Rh (at first 2.68 Å away) move about 0.1 Å outwards.", "In HSE06 some of the charge is in a band at a charge of −3, so that state is left out.", "This method has missed carriers that trap themselves on low-spin Co in its oxides, so it may miss one on Rh here, and a level near a band edge may in truth be deeper. That near the valence-band top, and at so high a charge, (+2/+1) may not lie in the gap at all, given the error of the correction for the cell's size."]}, "run_times": {"this_property": ["Our DFT code, HSE06 single point with band energies (12 atoms, 54 k-points, bands at 4 k-points): 71 s on 16 vCPUs (AMD EPYC).", "Our DFT code, HSE06 single point (12 atoms, 54 k-points): 29 s on 16 vCPUs (AMD EPYC).", "Our DFT code, r²SCAN single point with band energies (12 atoms, 5×5×5 k-mesh, bands at 4 k-points): 12 s on 4 vCPUs (AMD EPYC).", "Our DFT code, r²SCAN DFPT Γ-point phonons, permittivity and Born charges with their ground state (12 atoms, 5×5×5 k-mesh, further k-points of its own for the field's response): 50 s on 16 vCPUs (AMD EPYC).", "pydefect, finite-size charge corrections, 33 runs: 1 to 3 s each on 4 vCPUs, summing to 67 s.", "Our DFT code, HSE06 single point of the perfect supercell for the step to the valence-band top (48 atoms, 1 k-point): 71 s on 16 vCPUs (Intel Xeon).", "Our DFT code, HSE06 single point with band edges for the step to the valence-band top (12 atoms, 64 k-points): 2.8 min on 16 vCPUs (Intel Xeon).", "Its runs, timed or not, include those on the perfect crystal, and the semilocal search for the defect's structures."]}}